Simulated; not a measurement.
{"film": "amorphous SiO₂ of ordinary density, built by bond switching", "guest": "W", "method": "Plane-wave PAW DFT in our DFT code, at Γ, in fixed periodic cells with one added atom of the guest. Many starts were proposed by a learned potential, and r²SCAN found every structure here, with a cutoff of 330 eV, coarse grids and a held total spin. Energies are single points at those structures, with a free spin and the program's search for lower electronic states, in r²SCAN, r²SCAN+rVV10 and PBEsol at 570 eV, and in HSE06 and DD-PBE0 at 510 eV. (The cutoffs are smooth, and the program's warnings quote their upper ends, 10% higher.) Another method may prefer another site, spin or path than r²SCAN's. DD-PBE0 is PBE0 with 1/ε∞ of exact exchange, here 0.47. A full shell with a wide gap was tested for a magnetic state only in r²SCAN. There is no spin–orbit coupling, and no thermal or zero-point term. A cell's highest filled and lowest empty Kohn–Sham levels are given where they lie at the guest, shifted for its images, which can put them outside the gap.", "cells": "The film is modelled by 5 periodic cells, with no surface, which were chosen from 12 for a low energy and a wide gap. Each was built from chosen groups, with no dangling bond, by Wooten, Winer and Weaire's bond switching on our own rough springs, at a chosen 2.2 g/cm³, so its chemistry is assumed, and a deposited film has more defects. The learned potential PET-MAD-S 1.6 then relaxed each, with or without a brief anneal, and kept whichever of 50 or more local disturbances lowered it, and r²SCAN+rVV10 relaxed it to zero stress. This record uses 2 of them.", "check_against_measurements": "We found no measured energy of solution or charge level to check these against. Ten ions' bonds in silica, two silicate glasses and As₂Se₃ were a mean of 3.7% from those in X-ray absorption, and mostly too long, which missed our mark of 3%. The measured ions have compensating charges nearby, which these lack, and six are in a glass of another composition.", "known_errors": "Cells scatter by a median 0.14 eV, and in 10 trials another seed's first search moved the stablest energy by a mean of 0.15 eV (each about 6% of a typical one), and at worst by 0.65 eV. In cells four times as large, 9 energies at charge +1 moved by a mean of 0.02 eV (about 1%), 16 at +2 by 0.10 eV (2%), and 10 at higher charges by 0.25 eV (5%), and at worst by 0.53 eV. About a tenth of charged sites have a potential that is centred away from the guest, and can be further off. VASP's r²SCAN, at the same structures, differed from 21 energies of solution by a mean of 0.04 eV (1.5%). A search twice as hard found a site over 0.1 eV lower for 16 of 81 charges, and ended that much higher for 3. Real films have rarer and deeper sites, and other defects, than a few small cells do, and their density may differ.", "film_alone": {"atoms_in_a_cell": {"Si": 36, "O": 72}, "density_g_per_cm3": 2.27, "r²SCAN_permittivity_at_Γ_as_a_median_of_three_cells": {"static": 3.81, "optical": 2.13}, "gap_at_Γ_eV": {"r²SCAN": 6.45, "r²SCAN+rVV10": 6.32, "PBEsol": 5.72, "HSE06": 7.55, "DD-PBE0": 10.63}}, "definitions": "An energy of solution is that of moving one atom from its own crystal (bcc W, relaxed in each semilocal method on a dense mesh), or from the vacuum, to the lowest site found in a cell. Any electrons go to or from the middle of that method's gap. A real contact sets another Fermi level, and each eV higher adds the charge × 1 eV, so a negative energy needn't mean that the metal dissolves. A charge is the whole cell's, and needn't be the guest's oxidation state. Its images are corrected by Kumagai and Oba's scheme. Charges from 0 to +3 were tried. A learned potential relaxed over 100 starts in a cell, in its voids and its bonds, and at each charge r²SCAN relaxed the lowest few and some others. The guest replaces no atom, so a slow reaction with the film could end lower. A charge has values only if r²SCAN leaves no loose electron, hole or spin in the film in at least half of the cells, though the film's own bonds may take up or give a pair of electrons. A level under 0 or over the gap lies in a band. Two of the film's atoms count as bonded up to 0.33 Å over their covalent radii's sum, unless both are Si, Ge, B or P and they share two or more N, O or C neighbours. A bond is listed as broken or made only if their distance also changes by over 0.5 Å, and a metal's contacts with metals, Si or Ge aren't listed.", "stablest_charge_at_mid-gap": {"r²SCAN": "0", "r²SCAN+rVV10": "0", "PBEsol": "0", "HSE06": "+1", "DD-PBE0": "+2"}, "its_mean_energy_of_solution_eV": {"from_its_crystal": {"r²SCAN": 5.74, "r²SCAN+rVV10": 5.75, "PBEsol": 5.69}, "from_the_free_atom": {"r²SCAN": -2.18, "r²SCAN+rVV10": -2.6, "PBEsol": -3.45, "HSE06": -1.97, "DD-PBE0": -2.05}}, "references'_moments_μB": {"the_free_atom": 6.0}, "mean_charge_levels_over_the_valence_edge_eV": {"r²SCAN": {"+3/+2": 0.58, "+2/+1": 2.08, "+1/0": 3.14}, "r²SCAN+rVV10": {"+3/+2": 0.57, "+2/+1": 2.1, "+1/0": 3.14}, "PBEsol": {"+3/+2": 0.6, "+2/+1": 1.27, "+1/0": 2.48}, "HSE06": {"+3/+2": 1.39, "+2/+1": 3.11, "+1/0": 4.07}, "DD-PBE0": {"+3/+2": 3.11, "+2/+1": 5.57, "+1/0": 6.29}}, "methods_agree_on": {"the_stablest_charge": false, "the_sign_from_its_crystal": true, "the_sign_from_the_free_atom": true}, "by_charge": {"0": {"mean_from_its_crystal_eV": {"r²SCAN": 5.74, "r²SCAN+rVV10": 5.75, "PBEsol": 5.69}, "mean_from_the_free_atom_eV": {"r²SCAN": -2.18, "r²SCAN+rVV10": -2.6, "PBEsol": -3.45, "HSE06": -1.68, "DD-PBE0": -0.82}, "r²SCAN_lowest_sites": {"cell 1": {"from_its_crystal_eV": 5.77, "film's_bonds_changed": {"broken": {"Si–O": 3}, "made": {"Si–Si": 1}}, "neighbours_Å": "O 1.71, O 1.93, Si 2.51, Si 2.52, O 2.52, Si 2.64", "guest's_Bader_charge_e": 1.45, "cell's_moment_μB": 0, "highest_filled_level": {"over_the_film's_valence_edge_eV": 1.5, "share_on_the_guest": 0.4}, "lowest_empty_level": {"over_the_film's_valence_edge_eV": 4.75, "share_on_the_guest": 0.52}, "atoms_within_3.6_Å_of_the_guest_xyz": "O 1.43 0.43 -0.82; O -1.57 -1.12 0.10; Si -1.66 1.57 -1.04; Si 0.21 -0.08 2.51; O 1.30 -2.15 0.23; Si 0.01 2.57 0.59; O 0.28 -2.01 -2.09; Si 0.47 -3.08 -0.86; O -0.99 3.03 -0.65; O -1.21 0.50 3.05; Si -2.27 -2.57 -0.10; O -3.10 1.50 -0.26; O 0.36 -1.62 3.07; O -2.00 1.31 -2.61; O 1.41 0.76 3.18; O 1.43 3.28 0.30"}, "cell 2": {"from_its_crystal_eV": 5.71, "film's_bonds_changed": {"broken": {"Si–O": 2}}, "neighbours_Å": "O 1.90, O 1.94, Si 2.44, Si 2.47, O 2.59", "guest's_Bader_charge_e": 1.16, "cell's_moment_μB": 2.0, "guest's_Hirshfeld_moment_μB": 1.53, "highest_filled_level": {"over_the_film's_valence_edge_eV": 3.36, "share_on_the_guest": 0.56}, "lowest_empty_level": {"over_the_film's_valence_edge_eV": 4.75, "share_on_the_guest": 0.68}, "atoms_within_3.6_Å_of_the_guest_xyz": "O -0.53 0.28 -1.80; O -0.68 -0.47 1.76; Si 0.75 -2.32 0.14; Si 2.30 -0.61 -0.68; O -2.58 -0.06 0.20; Si -2.28 -0.65 1.70; O 2.18 2.22 -0.84; O 2.35 -2.21 -0.29; O 2.30 -0.45 -2.30; Si -1.49 -0.23 -3.00; O -0.06 -3.25 -0.93; O 0.71 -3.11 1.56; O -1.54 2.44 2.15"}}}, "+1": {"mean_from_its_crystal_eV": {"r²SCAN": 5.82, "r²SCAN+rVV10": 5.78, "PBEsol": 6.08}, "mean_from_the_free_atom_eV": {"r²SCAN": -2.1, "r²SCAN+rVV10": -2.58, "PBEsol": -3.07, "HSE06": -1.97, "DD-PBE0": -1.8}, "r²SCAN_lowest_sites": {"cell 1": {"from_its_crystal_eV": 6.27, "charge_correction_in_that_eV": 0.41, "film's_bonds_changed": {"broken": {"Si–O": 2}}, "neighbours_Å": "O 1.67, O 2.31, O 2.38, O 2.41, Si 2.50, Si 2.54", "guest's_Bader_charge_e": 1.48, "cell's_moment_μB": 1.0, "guest's_Hirshfeld_moment_μB": 0.84, "highest_filled_level": {"over_the_film's_valence_edge_eV": 0.69, "share_on_the_guest": 0.7}, "lowest_empty_level": {"over_the_film's_valence_edge_eV": 2.88, "share_on_the_guest": 0.68}, "atoms_within_3.6_Å_of_the_guest_xyz": "O 1.59 -0.35 0.37; O -1.89 -0.52 1.22; O 0.07 1.69 1.67; O -2.05 1.12 -0.57; Si -0.07 -1.92 -1.61; Si 0.58 1.08 -2.22; Si -2.85 0.76 0.81; O -0.66 -3.17 -0.73; O 1.81 2.06 -1.89; O -0.76 2.00 -2.61; O -1.16 -1.75 -2.79; O 1.38 -2.41 -2.16; Si 1.53 2.09 2.40; Si -2.27 1.66 -2.14; Si -1.17 2.82 1.79; O -1.07 -2.86 1.86; O 1.34 -3.17 1.01"}, "cell 2": {"from_its_crystal_eV": 5.38, "charge_correction_in_that_eV": 0.43, "film's_bonds_changed": {"broken": {"Si–O": 1}}, "neighbours_Å": "O 1.84, O 2.08, Si 2.47", "guest's_Bader_charge_e": 1.29, "cell's_moment_μB": 3.0, "guest's_Hirshfeld_moment_μB": 2.51, "highest_filled_level": {"over_the_film's_valence_edge_eV": 1.73, "share_on_the_guest": 0.64}, "lowest_empty_level": {"over_the_film's_valence_edge_eV": 3.4, "share_on_the_guest": 0.7}, "atoms_within_3.6_Å_of_the_guest_xyz": "O -1.03 -0.82 -1.28; O 1.75 1.11 -0.09; Si 1.64 -1.84 0.14; O 0.01 2.60 -1.29; O -1.27 2.61 0.93; Si 1.59 2.59 -0.89; Si 3.18 0.45 0.58; O 3.12 -1.12 0.21; O 1.53 -2.69 -1.22; O -2.97 -1.43 0.86; O -0.96 -2.52 2.08; Si -1.97 -1.58 -2.37; O -1.82 1.03 2.83; O 1.47 -2.94 1.32"}}}, "+2": {"mean_from_its_crystal_eV": {"r²SCAN": 6.96, "r²SCAN+rVV10": 6.84, "PBEsol": 7.66}, "mean_from_the_free_atom_eV": {"r²SCAN": -0.96, "r²SCAN+rVV10": -1.52, "PBEsol": -1.48, "HSE06": -1.31, "DD-PBE0": -2.05}, "r²SCAN_lowest_sites": {"cell 1": {"from_its_crystal_eV": 6.98, "charge_correction_in_that_eV": 1.61, "film's_bonds_changed": "none", "neighbours_Å": "O 2.15, O 2.16, O 2.23, O 2.29", "guest's_Bader_charge_e": 1.5, "cell's_moment_μB": 4.0, "guest's_Hirshfeld_moment_μB": 3.44, "highest_filled_level": {"over_the_film's_valence_edge_eV": 0.48, "share_on_the_guest": 0.74}, "lowest_empty_level": {"over_the_film's_valence_edge_eV": 3.33, "share_on_the_guest": 0.69}, "atoms_within_3.6_Å_of_the_guest_xyz": "O 0.95 -1.58 -1.11; O -0.06 1.78 1.22; O 2.06 -0.38 0.75; O -1.92 -0.07 -1.25; Si 2.52 -1.22 -0.63; O -0.86 2.20 -1.78; Si -2.05 1.26 -2.29; O -1.24 -2.90 1.07; Si 1.14 2.98 0.98; O 2.47 2.14 0.66; Si -1.37 2.20 2.18; Si -2.59 -1.57 -1.67; Si 3.05 0.84 1.41; Si 0.21 -2.87 -1.93; O -1.32 -2.42 -2.18; O 3.14 -0.15 -1.62; O -2.71 1.83 1.36"}, "cell 2": {"from_its_crystal_eV": 6.95, "charge_correction_in_that_eV": 1.64, "film's_bonds_changed": "none", "neighbours_Å": "O 2.17, O 2.20, O 2.24, O 2.28, O 2.85", "guest's_Bader_charge_e": 1.49, "cell's_moment_μB": 4.0, "guest's_Hirshfeld_moment_μB": 3.49, "highest_filled_level": {"over_the_film's_valence_edge_eV": 0.28, "share_on_the_guest": 0.77}, "lowest_empty_level": {"over_the_film's_valence_edge_eV": 2.89, "share_on_the_guest": 0.67}, "atoms_within_3.6_Å_of_the_guest_xyz": "O 2.05 0.71 -0.02; O -1.26 1.79 -0.24; O -2.18 -0.43 0.30; O 1.56 -1.61 -0.39; O -0.39 1.34 2.49; Si 2.70 -0.52 -0.98; Si -2.78 1.12 0.02; Si 2.69 1.56 1.32; O 1.60 2.67 1.65; O 2.48 -0.30 -2.54; O 1.53 2.04 -2.53"}}}, "+3": {"mean_from_its_crystal_eV": {"r²SCAN": 9.61, "r²SCAN+rVV10": 9.42, "PBEsol": 9.92}, "mean_from_the_free_atom_eV": {"r²SCAN": 1.69, "r²SCAN+rVV10": 1.07, "PBEsol": 0.77, "HSE06": 1.08, "DD-PBE0": 0.15}, "r²SCAN_lowest_sites": {"cell 1": {"from_its_crystal_eV": 9.67, "charge_correction_in_that_eV": 3.69, "film's_bonds_changed": "none", "neighbours_Å": "O 1.99, O 2.01, O 2.03, O 2.13", "guest's_Bader_charge_e": 2.0, "cell's_moment_μB": 3.0, "guest's_Hirshfeld_moment_μB": 2.52, "highest_filled_level": {"over_the_film's_valence_edge_eV": -1.84, "share_on_the_guest": 0.69}, "lowest_empty_level": {"over_the_film's_valence_edge_eV": 0.17, "share_on_the_guest": 0.68}, "atoms_within_3.6_Å_of_the_guest_xyz": "O 0.63 -0.04 -1.89; O -1.84 -0.36 0.71; O 0.21 1.83 0.86; O -0.23 -1.95 -0.83; Si 0.26 -1.65 -2.39; Si -2.89 0.82 -0.01; O -2.51 0.72 -1.56; O -0.91 -2.67 1.42; Si 0.08 -3.20 0.27; Si 1.67 2.24 1.71; Si -2.36 -1.97 1.20; O -2.38 2.23 0.54; Si 0.77 1.33 -2.94; Si -1.05 3.05 0.93; O 1.63 -2.94 0.56; O 2.87 1.79 0.76; O -0.60 2.14 -2.68"}, "cell 2": {"from_its_crystal_eV": 9.55, "charge_correction_in_that_eV": 3.62, "film's_bonds_changed": "none", "neighbours_Å": "O 2.09, O 2.10, O 2.17, O 2.17, O 2.18", "guest's_Bader_charge_e": 2.03, "cell's_moment_μB": 3.0, "guest's_Hirshfeld_moment_μB": 2.48, "highest_filled_level": {"over_the_film's_valence_edge_eV": -1.44, "share_on_the_guest": 0.65}, "lowest_empty_level": {"over_the_film's_valence_edge_eV": 0.69, "share_on_the_guest": 0.68}, "atoms_within_3.6_Å_of_the_guest_xyz": "O -0.26 0.14 2.07; O 1.66 -1.09 -0.70; O -0.64 -1.84 -0.95; O 1.22 1.79 0.14; O -1.94 0.82 0.56; Si 0.86 -2.61 -0.62; Si -1.94 0.50 2.21; O -0.98 2.79 -0.84; Si 0.22 3.14 0.17; O 1.84 0.91 -2.43; Si 2.79 -0.06 -1.54; O 0.65 -3.05 0.90; Si -2.41 2.20 -0.33; Si 0.66 -0.59 3.34; O -0.27 3.03 1.68; Si 2.90 2.04 0.45; O 3.49 0.76 -0.34"}}}}, "doubts": ["Some of these results are doubtful; see the notes after them."], "notes_on_the_results": {"doubts": ["No lower charge than the stablest was tried.", "At charge 0, the cells' sites rank quite differently in PBEsol and DD-PBE0 than in r²SCAN, so the mean there is probably too high, and its levels unsure.", "At charge +1, the cells' sites rank quite differently in PBEsol and DD-PBE0 than in r²SCAN, so the mean there is probably too high, and its levels unsure."]}, "run_times": ["the guest's starting places, by geometry alone, 2 runs: 7 to 8 s each on 4 vCPUs (AMD EPYC 9755).", "relaxations with a learned potential, and not DFT, 16 runs (109 atoms): 4 to 24 s each on one shared H100.", "relaxations at each charge, in r²SCAN at the searches' cutoff, in our DFT code, 2 runs (109 atoms): 199 to 209 s each on one H100.", "single points in r²SCAN, then r²SCAN+rVV10, then PBEsol, with the search for lower states, in our DFT code, 10 runs (108 to 109 atoms): 51 to 421 s each on 8 vCPUs (AMD EPYC, AMD EPYC 9755).", "single points in HSE06, then DD-PBE0, with the search for lower states, in our DFT code, 2 runs (108 atoms): 14 to 21 s each on one H200.", "relaxations at each charge, in r²SCAN at the searches' cutoff, in our DFT code, 2 runs (109 atoms): 1,029 to 1,144 s each on 4 vCPUs (AMD EPYC 9755).", "single points in HSE06, then DD-PBE0, with the search for lower states, in our DFT code, 8 runs (109 atoms): 29 to 54 s each on one H100.", "relaxations of the film with the guest taken out, in r²SCAN at the searches' cutoff, in our DFT code, 2 runs (108 atoms): 261 to 379 s each on 4 vCPUs (AMD EPYC 9755).", "single points in r²SCAN, with the search for lower states, in our DFT code (108 atoms): 52 s on 8 vCPUs (AMD EPYC 9755).", "the free atom in r²SCAN, in our DFT code (1 atoms): 44 s on 8 vCPUs (AMD EPYC).", "the free atom in r²SCAN+rVV10, in our DFT code (1 atoms): 45 s on 8 vCPUs (AMD EPYC).", "the free atom in PBEsol, in our DFT code (1 atoms): 18 s on 8 vCPUs (AMD EPYC).", "the free atom in HSE06, in our DFT code (1 atoms): 46 s on 8 vCPUs (AMD EPYC).", "the free atom in DD-PBE0, in our DFT code (1 atoms): 54 s on 8 vCPUs (AMD EPYC).", "the guest's own crystal, relaxed in r²SCAN, in our DFT code (1 atoms): 10 s on 8 vCPUs (AMD EPYC).", "the guest's own crystal, relaxed in r²SCAN+rVV10, in our DFT code (1 atoms): 9 s on 8 vCPUs (AMD EPYC).", "the guest's own crystal, relaxed in PBEsol, in our DFT code (1 atoms): 8 s on 8 vCPUs (AMD EPYC)."]}